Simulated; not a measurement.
{"formula": "MnRh3", "space_group": "Pmmn", "property": "plasma frequency and Fermi velocity", "method": {"name": "r²SCAN", "program": "The DFT code and BoltzTraP2 26.3.1", "known_error": "In our tests on 28 metals, its plasma frequencies missed the measured ones by 13% in the median and were mostly too high, most of all in the magnets Fe and FeSn, at 1.7 and 2.6 times the measured."}, "notes": ["BoltzTraP2 interpolated the bands from 2796 irreducible k-points. The sums over the Fermi surface are at 300 K, without spin–orbit coupling. The plasma frequency is Drude's, unscreened. All electrons are taken to have one mean free path λ, which isn't calculated. Correlations that make electrons heavier are left out.", "These are the figures of the magnetic order that is given, and can change much with that order.", "The remaining notes are on the crystal's structure and ground state.", "r²SCAN can give a metal moments that are too large, or that the real one lacks, and can choose the wrong order."], "values": {"plasma_frequency_eV": 3.76, "rms_fermi_velocity_1e5_m_per_s": 2.37, "resistivity_times_mean_free_path_1e-16_ohm_m2": 9.45, "lowest_plasma_frequency_eV": 2.09, "highest_plasma_frequency_eV": 4.78, "resistivity_times_mean_free_path_along_best_axis_1e-16_ohm_m2": 5.97, "resistivity_times_mean_free_path_along_worst_axis_1e-16_ohm_m2": 26.3}, "structure": {"origin_choice": 2, "cell": {"a": 4.357, "b": 5.407, "c": 4.672}, "sites": [["Mn", "2a", 0.25, 0.25, 0.1683], ["Rh", "2b", 0.25, 0.75, 0.1664], ["Rh", "4e", 0.25, 0.0004, 0.6665]], "relaxed_in": "r²SCAN", "starting_structure": "a calculated one from the Alexandria database"}, "ground_state": {"method": "r²SCAN", "program": "dft", "energy_above_hull_meV_per_atom": 31, "magnetic_order": "antiferromagnetic"}, "notes_on_the_results": {"notes": ["The plasma frequency is 4.78 eV along a, 3.88 along b and 2.09 along c, with a root mean square of 3.76. On their own k-mesh, these sums have 1.32 states per eV and atom at the Fermi level.", "The resistivity times λ is 5.97 × 10⁻¹⁶ Ω m² along a, 8.94 along b and 26.3 along c, with a harmonic mean of 9.45.", "The remaining notes are on the crystal's structure and ground state.", "Another structure of this formula, one built by analogy with a form of CrRh₃, in space group Pm-3m, lies 25 meV per atom below the crystal."]}, "run_times": {"this_property": ["r²SCAN single point with band energies, 21 runs (16 atoms, 448 k-points, spin-polarised): from 47 s (bands at 273 k-points) to 2.9 min (bands at 311 k-points) on 16 vCPUs, summing to 28 min.", "BoltzTraP2, band interpolation and Boltzmann transport, 5 runs (16 atoms): from 6 s (28 bands, 175 irreducible k-points) to 65 s (28 bands, 2,796 irreducible k-points) on 4 vCPUs (AMD EPYC), summing to 1.7 min.", "Together these used 7.6 vCPU-hours."]}}